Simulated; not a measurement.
{"reaction": "[Ru(NH₃)₆]³⁺ + e⁻ ⇌ [Ru(NH₃)₆]²⁺", "what": "Reduction of Ru(III) with 6 × ammonia, at a net charge of +3, to Ru(II), with no proton", "ligand": {"name": "ammonia", "as_a_neutral_molecule": "NH₃", "SMILES_without_its_movable_protons,_and_with_its_donors_numbered": "[NH3:1]"}, "about": "An equilibrium in water at 25 °C and infinite dilution, of the sort that decides what wet etches, cleans and polishes dissolve and keep in solution. A complex here has one central atom, and is given in its lowest form found, with whatever number of bound waters that has. Ions and ligands are crossed to fill series, so many of these species would really precipitate, polymerise or react further, or form too slowly to be seen, and none of that is considered.", "series": ["Reduction of M(III) with 6 × ammonia, at a net charge of +3, to M(II), with no proton", "Reduction of Ru(III) with 6 × L, at a net charge of +3, to Ru(II), with no proton", "Reduction of Ru(III) with n × ammonia, at a net charge of +3, to Ru(II), with no proton", "Reduction of Ru(III) with 6 × ammonia, at a net charge of q, to Ru(II), with no proton"], "method": {"solvent": "There are two models of the water, both inside a continuum. The fuller one gives each solute 12 explicit outer waters, beyond any that are bound to its centre. The other has no outer waters. The continuum has no hydrogen bonds, and hydrates small or highly charged ions too weakly, so without outer waters a reaction that neutralises charge is often too favourable by many powers of ten.", "structures": "The learned potential OrbMol-v2, with a cheap continuum and corrections from DFT, searched the number of bound waters, the donors, the protons' places, the shape and the conformation. The lowest forms were then relaxed in B3LYP-D4 by PySCF, in C-PCM water with SMD's radii, with def2-SVP on H to F, def2-TZVP on heavier atoms (less the main groups' f functions), and diffuse functions on N, chalcogens and halogens. They were ranked by their free energy in ωB97M-V, the main method, less 8 kJ/mol for each bound water, which is our estimate of its gain from outer waters. The lowest was given outer waters, as were any close second and any likely form with one or two more bound waters, which may last only among outer ones. The lowest of those was then taken, by that method and the potential's vibrations, or by DFT's own where those were in doubt. It's used in every method. The model with no outer waters uses the form from which that cluster was begun, which needn't be its own lowest. Except under its clusters, a species is described below as it is with no outer waters.", "outer_waters": "The learned potential searched about 250 arrangements of the outer waters on that form, and B3LYP-D4 relaxed the whole of the likeliest cluster in which the solute keeps its protons and ligands. Its vibrations are from one-sided differences of DFT's forces, less the potential's estimate of their anharmonic error. A solute X has the chemical potential of X(H₂O)₁₂, less that of (H₂O)₁₂ at a twelfth of the liquid's concentration. One minimum so stands for the liquid's many arrangements. Bound waters may come off as it relaxes, which leaves more than 12 outer ones, and those further ones are subtracted at water's own chemical potential. The solute's conformation isn't searched again among the waters, so it may keep an inner hydrogen bond that they would really open. A free ligand, or an ion with only water's ligands, usually has the mean of two or three independent searches. Any CCSD(T) value with outer waters is ωB97M-V's, plus what CCSD(T) changes in the reaction without them, in which each proton is for this counted as H₃O⁺ less H₂O. There is none if a species has another form among the waters.", "free_energies": "All methods share the terms for nuclear motion: a rigid rotor with B3LYP-D4's unscaled harmonic vibrations, from differences of its forces, with Grimme's free-rotor entropy for modes under about 100 cm⁻¹. Small imaginary wavenumbers, which waters' nearly free turns often give, count as real. The terms include the spin's multiplicity and the symmetry number, which for a complex and its clusters is that of its donors on the nearest ideal polyhedron, halved if it's chiral and its ligand isn't. A linear complex has the whole molecule's, if that is larger. Other forms, conformers and orbital degeneracy aren't counted. Solutes are at 1 mol/L, and water is the pure liquid.", "energies": "Final energies are single points by PySCF, in the def2-TZVPD basis with density fitting, in SMD's continuum of water at 25 °C, with SMD18's radii for Br and I and at least 2 Å for each metal. Elements past Kr have def2's scalar-relativistic core potentials, and there is no other relativity, no spin–orbit coupling and no counterpoise correction. The second continuum is C-PCM, with 1.2 times the van der Waals radii (1.32 Å for H, and at least 2.4 Å for metals) and no surface tensions. The values in a vacuum are on the same structures. There most ions with two or more negative charges don't bind their last electrons, which only the basis holds in. Open shells are unrestricted. Several fillings of the centre's open shell were tried where its levels lie close.", "water": "With outer waters, a water molecule's chemical potential is the step from (H₂O)₁₂ to (H₂O)₁₃, by the means of about 16 searches of each. Without them, it's that of one molecule in the continuum, at 55.34 mol/L.", "protons": "With outer waters, the proton's chemical potential is calculated, as the step from (H₂O)₁₂ to H⁺(H₂O)₁₂. Without them it isn't calculated: its hydration free energy is −1112.5 kJ/mol, which Tissandier and colleagues derived from measurements (as given by Kelly, Cramer and Truhlar, J. Phys. Chem. B 111, 408).", "electrons": "The electron is at the standard hydrogen electrode, with H₂ gas at 1 bar calculated in the same method.", "properties": "Charges, spins and Wiberg's bond orders are of ωB97M-V's orbitals in SMD, in intrinsic atomic orbitals that are built on the free atoms' Hartree–Fock orbitals. The frontier levels are that calculation's too, where the lowest empty one is often a diffuse state, and the dipole is about the centre of mass.", "tests": "Of 464 species that were searched again with twice the starts, 13 came out over 14 kJ/mol lower with outer waters, which is 2.5 powers of ten in a constant, and 13 as much higher. The largest fall was 25 kJ/mol. Of 925 searches of outer waters on ions that had several, 1 ended over 25 kJ/mol above their middle one, or the lower of two. Such a stray is left out, but wouldn't be noticed in a complex with a ligand, which nearly always has only one. In 189 reactions with no outer waters, ωB97M-V/def2-QZVPPD was 2.9 kJ/mol from the main method on average (4.2% of their free energies' mean size). In 189 reactions with no outer waters, ωB97M-V by Psi4 was 0.9 kJ/mol from the main method on average (1.3% of their free energies' mean size).", "runs": "The runs below include those on rival forms, whose warnings needn't apply to the forms that are used."}, "results": [{"model": "with 12 outer waters", "equation": "[Ru(NH₃)₆]³⁺ + e⁻ ⇌ [Ru(NH₃)₆]²⁺", "known_error": "Against 76 potentials that were measured, or follow from measured constants, ωB97M-V's values with 12 outer waters were 0.20 V off on average (34% of their mean size), with a mean error of +0.12. The other methods' average misses were: PBE0-D3(BJ) 0.19, r²SCAN-D4 0.31, CCSD(T) 0.08 (on 12). Between like-charged cases that differ only in the ion or the ligand, the 104 changes were off by 35% of their measured mean size, and 96% of the 83 of 0.2 V or more had the right sign. Within one oxidation state, the 46 changes were off by 14% of their measured mean size, and 100% of the 35 of 0.2 V or more had the right sign. The check of ωB97M-V, whose marks were 0.3 V, 50% and 85%, was passed. For the 11 with this case's charges, the mean error was +0.10, with a standard deviation of 0.11. For the 5 with this ion, the mean error was +0.05, with a standard deviation of 0.07. For the 5 with this ligand, the mean error was +0.09, with a standard deviation of 0.03.", "scatter": "Independent searches of one solute's outer waters scatter by about 6 kJ/mol, which here is a standard deviation of about 0.08 in the value.", "standard potential against the hydrogen electrode, in V": {"ωB97M-V": 0.16, "PBE0-D3(BJ)": 0.13, "r²SCAN-D4": -0.04}, "agreement": "The 3 methods differ in sign, and span 0.20, or 125% of ωB97M-V's value. They share the structures and the model of the water, whose errors aren't in that spread."}, {"model": "with no outer waters", "equation": "[Ru(NH₃)₆]³⁺ + e⁻ ⇌ [Ru(NH₃)₆]²⁺", "known_error": "Against 76 potentials that were measured, or follow from measured constants, ωB97M-V's values with no outer waters were 0.47 V off on average (83% of their mean size), with a mean error of +0.43. The other methods' average misses were: PBE0-D3(BJ) 0.36, r²SCAN-D4 0.27, LC-ωPBE-D3(BJ) 0.44, CCSD(T) 0.29 (on 12). Between like-charged cases that differ only in the ion or the ligand, the 104 changes were off by 29% of their measured mean size, and 99% of the 83 of 0.2 V or more had the right sign. Within one oxidation state, the 46 changes were off by 18% of their measured mean size, and 100% of the 35 of 0.2 V or more had the right sign. The check of ωB97M-V, whose marks were 0.3 V, 50% and 85%, was missed. For the 11 with this case's charges, the mean error was +0.71, with a standard deviation of 0.29. For the 5 with this ion, the mean error was +0.47, with a standard deviation of 0.24. For the 5 with this ligand, the mean error was +0.44, with a standard deviation of 0.12.", "standard potential against the hydrogen electrode, in V": {"ωB97M-V": 0.4, "PBE0-D3(BJ)": 0.07, "r²SCAN-D4": -0.09, "LC-ωPBE-D3(BJ)": 0.02}, "agreement": "The 4 methods differ in sign, and span 0.49, or 122% of ωB97M-V's value. They share the structures and the model of the water, whose errors aren't in that spread.", "in_another_continuum": {"ωB97M-V in C-PCM": 0.61}}], "free_energy's_parts_kJ_per_mol, with H₂ as the reductant": {"ωB97M-V energy in a vacuum": 88.8, "ωB97M-V SMD solvation": 1013.8, "the protons' cited hydration": -1112.5, "B3LYP-D4 nuclear motion, with spin and symmetry": -28.5, "total with no outer waters": -38.4, "ωB97M-V change to the model with outer waters": 23.3, "total with 12 outer waters": -15.1}, "species": [{"species": "[Ru(NH₃)₆]³⁺", "spin": "doublet", "spins_tried": ["doublet"], "ωB97M-V_⟨S²⟩": 0.754, "coordination_number": 6, "shape": "octahedral", "bonds_to_the_centre": [{"donor": "NH₃", "B3LYP-D4_lengths_Å": [2.118, 2.118, 2.118, 2.118, 2.119, 2.119], "ωB97M-V_bond_orders": [0.41, 0.41, 0.41, 0.41, 0.41, 0.41]}], "ωB97M-V_charges_e": {"Ru": 1.24, "NH₃, on average": 0.29}, "ωB97M-V_spin_on_the_centre": 1.03, "most_positive_proton": {"on": "N", "ωB97M-V_charge_e": 0.35, "B3LYP-D4_bond_length_Å": 1.027}, "ωB97M-V_levels_eV": {"highest filled": -10.002, "lowest empty": -1.387}, "ωB97M-V_dipole_D": 0.01, "ωB97M-V_SMD_solvation_energy_kJ_per_mol": -1793.8, "B3LYP-D4_zero_point_energy_kJ_per_mol": 622.9, "B3LYP-D4_symmetric_stretch_of_the_bonds_to_the_centre_cm⁻¹": 476, "symmetry_number": 24, "searched": {"relaxations by the learned potential": 792, "constitutions ranked by DFT": 4, "forms that DFT began to relax": 6}, "B3LYP-D4_harmonic_wavenumbers_cm⁻¹": "35i 13 96 98 102 122 168 170 201 203 209 213 229 252 259 437 439 440 447 449 476 676 686 713 746 750 754 760 781 785 809 814 815 1314 1316 1319 1337 1338 1354 1578 1580 1580 1584 1586 1590 1592 1593 1595 1595 1596 1608 3428 3429 3429 3430 3431 3433 3523 3523 3524 3524 3525 3526 3533 3534 3535 3536 3539 3539", "B3LYP-D4_atoms_Å": "Ru 0.000 0.000 0.000; N 0.529 -1.573 -1.317; H 0.836 -1.211 -2.227; H -0.246 -2.212 -1.518; H 1.303 -2.150 -0.971; N 1.725 1.076 -0.597; H 1.835 1.069 -1.618; H 1.702 2.065 -0.327; H 2.596 0.689 -0.220; N -0.530 1.573 1.316; H -0.822 1.212 2.232; H -1.315 2.139 0.978; H 0.240 2.223 1.504; N 1.114 -0.914 1.552; H 1.992 -0.428 1.762; H 1.360 -1.891 1.357; H 0.586 -0.931 2.432; N -1.116 0.913 -1.551; H -1.990 0.422 -1.766; H -1.369 1.887 -1.353; H -0.587 0.937 -2.431; N -1.725 -1.076 0.596; H -1.708 -2.062 0.314; H -1.830 -1.081 1.617; H -2.597 -0.681 0.229", "its_clusters_with_outer_waters": [{"hydrogen_bonds_given_to_the_outer_waters": 11, "hydrogen_bonds_taken_from_them": 0, "ωB97M-V_charge_on_them_e": 0.37, "B3LYP-D4_bonds_to_the_centre_Å": {"NH₃": [2.11, 2.116, 2.116, 2.119, 2.121, 2.121]}, "ωB97M-V_chemical_potential_less_that_with_no_outer_waters_kJ_per_mol": -2.2}], "the_first_cluster's_B3LYP-D4_atoms_Å": "Ru 0.000 0.000 0.000; N 0.576 -1.636 -1.202; H 0.911 -1.295 -2.119; H -0.200 -2.292 -1.379; H 1.348 -2.176 -0.803; N 1.625 1.167 -0.705; H 1.404 1.713 -1.541; H 1.914 1.835 0.021; H 2.451 0.608 -0.932; N -0.566 1.656 1.195; H -1.039 1.335 2.048; H -1.201 2.302 0.711; H 0.254 2.191 1.501; N 1.289 -0.750 1.509; H 1.398 -0.118 2.306; H 2.229 -0.914 1.122; H 0.970 -1.644 1.892; N -1.252 0.692 -1.559; H -2.066 0.082 -1.716; H -1.609 1.643 -1.392; H -0.743 0.726 -2.448; N -1.599 -1.117 0.820; H -1.509 -2.125 0.670; H -1.618 -0.959 1.838; H -2.517 -0.846 0.459; O 2.245 2.621 1.910; H 3.082 2.090 1.940; H 2.518 3.545 2.014; O 4.278 -0.487 -2.508; H 4.242 -0.642 -1.532; H 4.809 0.315 -2.619; O -2.226 3.394 -0.629; H -1.845 4.222 -0.961; H -3.177 3.571 -0.556; O 4.383 0.946 2.039; H 5.279 1.353 2.113; H 4.211 0.494 2.896; O 3.996 -0.986 0.179; H 4.517 -1.762 0.437; H 4.247 -0.276 0.826; O 1.246 1.214 4.160; H 2.041 0.669 4.345; H 1.530 1.817 3.438; O 3.594 -0.320 4.393; H 4.150 -0.227 5.184; H 3.460 -1.276 4.292; O 1.749 -0.366 -3.599; H 1.786 -0.852 -4.435; H 2.673 -0.392 -3.249; O -1.131 -0.091 3.648; H -1.709 0.027 4.415; H -0.279 0.346 3.892; O -1.845 -3.334 -1.488; H -1.932 -4.003 -2.183; H -2.510 -2.644 -1.710; O -3.571 -1.208 -1.973; H -4.310 -1.154 -1.347; H -3.988 -1.185 -2.849; O 6.888 2.075 2.233; H 6.887 3.041 2.144; H 7.497 1.769 1.542"}, {"species": "[Ru(NH₃)₆]²⁺", "spin": "singlet", "spins_tried": ["singlet"], "coordination_number": 6, "shape": "octahedral", "bonds_to_the_centre": [{"donor": "NH₃", "B3LYP-D4_lengths_Å": [2.149, 2.149, 2.151, 2.152, 2.154, 2.155], "ωB97M-V_bond_orders": [0.36, 0.36, 0.36, 0.36, 0.35, 0.35]}], "ωB97M-V_charges_e": {"Ru": 0.71, "NH₃, on average": 0.22}, "most_positive_proton": {"on": "N", "ωB97M-V_charge_e": 0.323, "B3LYP-D4_bond_length_Å": 1.024}, "ωB97M-V_levels_eV": {"highest filled": -7.394, "lowest empty": 0.695}, "ωB97M-V_dipole_D": 0.16, "ωB97M-V_SMD_solvation_energy_kJ_per_mol": -780.0, "B3LYP-D4_zero_point_energy_kJ_per_mol": 611.9, "B3LYP-D4_symmetric_stretch_of_the_bonds_to_the_centre_cm⁻¹": 417, "symmetry_number": 24, "searched": {"relaxations by the learned potential": 528, "constitutions ranked by DFT": 4, "forms that DFT began to relax": 4}, "B3LYP-D4_harmonic_wavenumbers_cm⁻¹": "13 38 56 66 79 106 156 164 167 174 177 191 205 219 222 393 396 398 408 408 416 614 616 617 680 684 687 690 694 712 719 725 727 1259 1260 1263 1268 1273 1286 1596 1597 1598 1599 1600 1600 1603 1604 1606 1609 1612 1614 3421 3424 3426 3426 3430 3430 3516 3517 3519 3521 3522 3524 3525 3526 3527 3528 3529 3530", "B3LYP-D4_atoms_Å": "Ru 0.000 0.000 0.000; N -0.802 -1.531 1.287; H -1.817 -1.641 1.202; H -0.630 -1.350 2.280; H -0.411 -2.461 1.107; N 0.795 1.537 -1.275; H 1.076 1.195 -2.200; H 0.125 2.291 -1.455; H 1.626 1.996 -0.890; N -0.789 1.505 1.323; H -1.770 1.345 1.574; H -0.759 2.451 0.930; H -0.287 1.564 2.214; N 1.830 -0.040 1.129; H 2.522 0.649 0.818; H 2.309 -0.945 1.088; H 1.688 0.149 2.126; N -1.844 0.039 -1.108; H -2.661 -0.189 -0.532; H -2.048 0.954 -1.520; H -1.869 -0.624 -1.889; N 0.783 -1.512 -1.312; H 0.056 -2.008 -1.837; H 1.428 -1.145 -2.019; H 1.306 -2.240 -0.816", "its_clusters_with_outer_waters": [{"hydrogen_bonds_given_to_the_outer_waters": 6, "hydrogen_bonds_taken_from_them": 0, "ωB97M-V_charge_on_them_e": 0.14, "B3LYP-D4_bonds_to_the_centre_Å": {"NH₃": [2.145, 2.151, 2.153, 2.154, 2.155, 2.161]}, "ωB97M-V_chemical_potential_less_that_with_no_outer_waters_kJ_per_mol": 14.0}], "the_first_cluster's_B3LYP-D4_atoms_Å": "Ru 0.000 0.000 0.000; N -0.628 -1.196 1.678; H -1.558 -1.609 1.560; H -0.673 -0.668 2.555; H -0.002 -1.985 1.867; N 0.634 1.185 -1.672; H 0.426 0.744 -2.570; H 0.202 2.111 -1.717; H 1.642 1.349 -1.679; N -0.874 1.750 0.901; H -1.828 1.936 0.579; H -0.342 2.600 0.697; H -0.927 1.697 1.922; N 1.855 0.405 1.031; H 2.375 1.218 0.679; H 2.509 -0.381 0.986; H 1.713 0.582 2.029; N -1.847 -0.449 -1.007; H -2.216 -1.370 -0.755; H -2.593 0.221 -0.796; H -1.755 -0.449 -2.029; N 0.903 -1.725 -0.919; H 1.006 -2.524 -0.287; H 0.377 -2.078 -1.723; H 1.844 -1.512 -1.268; O 3.594 -0.626 -2.073; H 4.483 -1.004 -2.000; H 3.732 0.346 -2.243; O 3.921 2.019 -2.525; H 3.212 2.381 -3.106; H 3.750 2.406 -1.633; O 1.878 2.983 -4.181; H 1.488 2.151 -4.541; H 1.189 3.353 -3.608; O 3.360 2.898 0.014; H 2.616 3.555 0.000; H 4.082 3.334 0.490; O -0.633 4.148 -2.023; H -1.357 4.401 -1.388; H -0.579 4.883 -2.654; O -2.607 4.653 -0.233; H -3.066 3.777 -0.279; H -2.239 4.698 0.663; O -2.535 2.335 -3.123; H -1.765 2.880 -2.857; H -2.166 1.487 -3.465; O -3.680 2.169 -0.683; H -3.341 2.168 -1.620; H -4.645 2.123 -0.753; O 2.258 -1.501 -4.268; H 2.756 -1.221 -3.456; H 1.630 -2.172 -3.957; O 0.862 0.608 -5.184; H 1.413 -0.166 -4.882; H 0.898 0.593 -6.152; O 1.301 4.646 -0.095; H 0.777 4.686 0.719; H 0.651 4.439 -0.808; O -1.553 -0.058 -4.082; H -2.133 -0.456 -4.749; H -0.714 0.163 -4.558"}], "run_times": ["a search by a learned potential (OrbMol-v2, with a cheap continuum), with single points by B3LYP-D4 in C-PCM water in PySCF, 3 runs (28 atoms): 112 to 176 s each on 16 vCPUs (AMD EPYC, Intel Xeon).", "relaxation of the likeliest forms by B3LYP-D4 in C-PCM water, in PySCF, 3 runs (25 atoms): 369 to 668 s each on 8 vCPUs (AMD EPYC).", "a search by a learned potential (OrbMol-v2, with a cheap continuum), with single points and forces by B3LYP-D4 in C-PCM water in PySCF, 2 runs (28 atoms): 249 to 356 s each on 16 vCPUs (AMD EPYC).", "a search by a learned potential (OrbMol-v2, with a cheap continuum), with single points by B3LYP-D4 in C-PCM water in PySCF (3 atoms): 18 s on 8 vCPUs (AMD EPYC).", "relaxation of the likeliest forms by B3LYP-D4 in C-PCM water, in PySCF (3 atoms): 17 s on 4 vCPUs (AMD EPYC).", "vibrations by B3LYP-D4 in C-PCM water, in PySCF, 2 runs (2 to 3 atoms): 5 to 7 s each on 4 vCPUs (AMD EPYC).", "def2-TZVPD single points in PySCF, in four functionals in SMD water, and in ωB97M-V also in C-PCM and a vacuum, 7 runs (2 to 25 atoms): 5 to 612 s each on 4 vCPUs (AMD EPYC, Intel Xeon).", "vibrations by B3LYP-D4 in C-PCM water, in PySCF, 2 runs (25 atoms): 360 to 783 s each on 16 vCPUs (AMD EPYC).", "a search of outer waters by a learned potential (OrbMol-v2, with a cheap continuum), 2 runs (61 atoms): 1,192 to 1,552 s each on 32 vCPUs (AMD EPYC).", "relaxation with outer waters by B3LYP-D4 in C-PCM water, in PySCF, 2 runs (61 atoms): 1,112 to 1,959 s each on 16 vCPUs (AMD EPYC).", "vibrations with outer waters by B3LYP-D4 in C-PCM water, in PySCF, 7 runs (61 atoms): 1,679 to 2,149 s each on 32 vCPUs (AMD EPYC, Intel Xeon).", "def2-TZVPD single points in PySCF, in three functionals in SMD water, 2 runs (61 atoms): 1,916 to 2,302 s each on 16 vCPUs (AMD EPYC).", "relaxation by B3LYP-D4 in C-PCM water, in PySCF (2 atoms): 17 s on 4 vCPUs (AMD EPYC)."]}